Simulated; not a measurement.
{"formula": "SrPt2AlSi", "space_group": "P4/nmm", "property": "optical response and colour of a metal", "method": {"name": "r²SCAN", "program": "dft", "known_error": "In our tests on 21 metals, its reflectance near 633 nm missed the measured one by 4 percentage points in the median, but by 19 to 28 in copper, TiN and AuAl₂, and in an earlier test by 38 in VN."}, "notes": ["The spectrum is that of independent particles, without local fields or spin–orbit coupling. The free electrons' damping isn't calculated, but taken as 0.1 eV. The transitions between bands are smeared by 0.1 eV, and their lifetimes, which would smooth peaks and dips, are left out.", "A reflectance is a flat surface's at normal incidence, and the colour is that of its mirror reflection in daylight. They and ε are means over polarisations. The film is free-standing and has that mean ε, and the sunlight is AM1.5G. The sphere is far smaller than the wavelength, and a value for a range is a mean over photon energy.", "The lowest plasmon is taken as the first energy at which ε₁ rises through zero with an ε₂ under 2, or under 5 if that zero is sharp. The strongest peak of energy loss can lie far higher. Over 8 eV ε₁ often grazes zero, so the plasmon can be many eV wide, and another zero could have counted. Its energy hasn't been tested against measurement."], "structure": {"origin_choice": 2, "cell": {"a": 4.28, "c": 10.356}, "sites": [["Sr", "2c", 0.25, 0.25, 0.2446], ["Pt", "2a", 0.75, 0.25, 0], ["Pt", "2c", 0.25, 0.25, 0.6378], ["Al", "2b", 0.75, 0.25, 0.5], ["Si", "2c", 0.25, 0.25, 0.8796]], "relaxed_in": "r²SCAN", "starting_structure": "a calculated one from the Open Quantum Materials Database"}, "values": {"unscreened_plasma_energy_of_free_electrons_eV": 4.93, "least_unscreened_plasma_energy_over_polarisations_eV": 3.87, "polarisation_of_plasmon_and_onset": "across c", "lowest_plasmon_eV": 14.94, "interband_onset_eV": null, "reflectance_percent": {"450 nm": 49, "550 nm": 58, "633 nm": 68, "650 nm": 69}, "permittivity_at_633_nm": {"ε1": -9.7, "ε2": 8.8}, "interband_ε2": {"0.5 eV": 82, "0.75 eV": 64, "1 eV": 36, "1.25 eV": 19, "1.5 eV": 13, "2 eV": 7.9, "3 eV": 6.3, "5 eV": 4.3}, "plasmonic_quality_−ε1/ε2_at_633_nm": 1.1, "colour_CIELAB": {"L*": 81, "a*": 3, "b*": 9, "C*": 9}, "sunlight_absorbed_by_an_opaque_piece_percent": 33, "daylight_through_a_10_nm_film_percent": 43, "width_of_hyperbolic_range_eV": 0.0, "absorption_of_a_small_sphere_in_water_um2_per_um3": {"400 to 700 nm": 33, "700 to 1350 nm": 5.2}, "mean_interband_ε2_from_800_to_2500_nm": 40}, "ground_state": {"method": "r²SCAN", "program": "dft", "energy_above_hull_meV_per_atom": 68, "magnetic_order": "none"}, "notes_on_the_results": {"notes": ["The free electrons' plasma energy is 4.93 eV (5.4 across c and 3.9 along c). The plasmon is given for light polarised across c, where the crystal conducts best. That polarisation's ε₁ first rises through zero at 3.30 eV, but with an ε₂ of 6.6 that is too damped to count as a plasmon. The lowest zero that is sharp, or has little loss, is the plasmon at 14.94 eV. By axis, the lowest plasmons are: none under 8 eV (a zero at 3.30 eV is too damped) across c and 3.18 eV along c.", "Up to 8 eV, the mean ε₂ of the transitions between bands has local peaks of 7.2 at 3.7 eV and 6.0 at 5.6 eV. For light polarised across c, the ε₂ of the transitions between bands is already over 1 at 0.3 eV, the lowest energy that is looked at, so no onset is given. A clear window, in which it stays under 1 just above the plasmon, is looked for only where the plasmon lies under 5 eV.", "At 633 nm, by axis, ε is −7.1 + 9.8i across c and −15 + 6.7i along c. Depending on the polarisation, it reflects 61% across c and 82% along c, a contrast of 21 points.", "Between 0.5 and 5 eV, a small sphere of it in water absorbs with its most prominent peak at 3.00 eV, where its cross-section for each volume is 55 μm² per μm³ and ε is −2.0 + 2.7i. The sphere's plasmon needs ε₁ near −3.5 and a small ε₂.", "From 3.65 eV to 4.95 eV, ε₁ is negative for one polarisation and positive for another, and that is the widest of several such stretches. But to count as hyperbolic it has to be larger in size than ε₂ in both, and no such range is 0.05 eV wide. Within that stretch it comes nearest at 4.64 eV, where ε is −0.91 + 5.5i across c and 1.2 + 5.2i along c."]}, "run_times": {"this_property": ["r²SCAN single point with independent-particle optics (10 atoms, 294 k-points, 147-point k-mesh for the optics, 144 bands, k·p interpolation between the k-points): 68 s on 4 vCPUs (AMD EPYC)."]}}